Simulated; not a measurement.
{"formula": "BaSnPoO6", "space_group": "P312", "property": "relaxed structure and formation energy", "method": {"name": "r²SCAN", "program": "our DFT code", "known_error": "On oxides and halides in our tests, it missed measured formation enthalpies by 0.07 eV per atom and volumes by 1% on average."}, "notes": ["A learned potential took the relaxation's first steps, and DFT finished it. No distortion of lower symmetry was looked for, except any that an order of spins or orbitals brings, so the crystal may be unstable against one.", "The values with spin–orbit coupling rest on a further run, with no atom moved. All the others leave it out. In our tests on six compounds, our DFT code and VASP differed by 0.01 eV per atom on average in the coupling's effect on the formation energy.", "The hull is built from a list of measured and predicted phases of these elements, in the same method. Most of those were relaxed by a learned potential and then loosely by DFT, which in a few left the potential's cell as it was.", "Without spin–orbit coupling, which lowers free atoms of Tl, Pb, Bi and Po, the cohesive energy is too high.", "The density takes Po's mass number as 209.", "Our list of phases has no other structure of this formula, so none was compared.", "Nearly all the compounds of Po from which the hull is built are copies of like elements' compounds, so a missing competing phase is likelier than usual.", "Polonium has no stable isotope, so this crystal is radioactive.", "The gap of an oxide of Zn, Cd, In or tetravalent Sn in r²SCAN is often half the real one."], "structure": {"cell": {"a": 5.489, "c": 5.787}, "sites": [["Ba", "1a", 0, 0, 0], ["Sn", "1d", "1/3", "2/3", 0.5], ["Po", "1f", "2/3", "1/3", 0.5], ["O", "6l", 0.3842, 0.0033, 0.7]], "relaxed_in": "r²SCAN", "before_relaxation": {"source": "a guess, made by putting other elements into another crystal's structure, with its cell estimated from like compounds, by learned potentials and a fit to DFT's volumes", "space_group": "P312", "cell": {"a": 5.496, "c": 5.796}, "sites": [["Ba", "1a", 0, 0, 0], ["Sn", "1d", "1/3", "2/3", 0.5], ["Po", "1f", "2/3", "1/3", 0.5], ["O", "6l", 0.3844, 0.0007, 0.7]]}}, "values": {"formation_energy_eV_per_atom": -1.715, "energy_above_hull_meV_per_atom": 20, "cohesive_energy_eV_per_atom": 4.44, "band_gap_eV": 2.1, "gap_is_direct": false, "least_direct_gap_eV": 2.17, "density_g_per_cm3": 6.17, "volume_Å3_per_atom": 16.78, "magnetic_order": "none", "formation_energy_with_spin_orbit_eV_per_atom": -1.633, "band_gap_with_spin_orbit_eV": 2.12, "least_direct_gap_with_spin_orbit_eV": 2.18, "dimensions_of_bonding": 3, "is_polar": false, "nearest_neighbours_Å": {"Po–O": 2.05, "Sn–O": 2.08, "Ba–O": 2.72}, "neighbours": {"Ba": "6 O at 2.72 Å [BaO₆ octahedron, angles 84 to 97°]", "Sn": "6 O at 2.08 Å [SnO₆ octahedron, angles 79 to 98°]", "Po": "6 O at 2.05 Å [PoO₆ octahedron, angles 80 to 98°]", "O": "1 Po at 2.05 Å, 1 Sn at 2.08 Å (Po–O–Sn 100°) and 1 Ba at 2.72 Å"}, "shortest_distances_of_other_pairs_Å": {"Sn–Po": 3.17}, "lowest_mixture_of_other_formulas": [{"formula": "BaSnO3", "space_group": "Pm-3m", "share_of_atoms": 0.556, "formation_energy_eV_per_atom": -2.463, "structure_is_from": "the Materials Project"}, {"formula": "PoO2", "space_group": "Pbca", "share_of_atoms": 0.333, "formation_energy_eV_per_atom": -1.09, "structure_is_by_analogy": true}, {"formula": "O2", "space_group": "C2/m", "share_of_atoms": 0.111, "formation_energy_eV_per_atom": -0.028, "structure_is_from": "the Materials Project"}], "energy_above_that_mixture_meV_per_atom": 20}, "notes_on_the_results": {"notes": ["Through its 6 O, Ba shares corners with 6 Sn and 6 Po. Through its 6 O, Sn shares edges with 3 Po, and corners with 6 Ba. Through its 6 O, Po shares edges with 3 Sn, and corners with 6 Ba.", "The formation energy is relative to bcc Ba, grey Sn, simple cubic Po and O₂ molecules.", "The PoO₂ in the mixture lies 73 meV per atom below a measured form, which is in space group Fm-3m (COD 1534201).", "The relaxed crystal is itself among the listed phases, one built by analogy with a form of BaSnTeO₆.", "No moments survive from a start with parallel spins.", "The band gap is indirect, from a point near k = (0.12, 0.12, 0.07) to Γ. At their nearest, the two edges' k-points lie 0.29 Å⁻¹ apart. The least direct gap lies at Γ. Here k is in the reciprocal axes of the conventional cell."]}, "run_times": {"relaxation_and_ground_state": ["The learned potential PET-MAD, first guess at the structure, which DFT may not use (9 atoms): 12 s on 4 vCPUs (Intel Xeon).", "Our DFT code, r²SCAN single point, 3 runs (9 atoms): from 9 s (4×4×4 k-mesh) to 27 s (7×7×7 k-mesh) on 4 vCPUs (Intel Xeon), summing to 59 s.", "Our DFT code, r²SCAN relaxation (9 atoms, 4×4×4 k-mesh, 7 steps): 60 s on 4 vCPUs (Intel Xeon).", "Our DFT code, r²SCAN single point with band energies, 3 runs (9 atoms, 81 k-points): from 14 s (bands at 12 k-points) to 32 s (bands at 67 k-points) on 4 vCPUs (Intel Xeon), summing to 63 s.", "Our DFT code, r²SCAN+SOC single point with band energies (9 atoms, 4×4×4 k-mesh, bands at 11 k-points): 59 s on 4 vCPUs (Intel Xeon).", "Together these used 17 vCPU-minutes."]}}